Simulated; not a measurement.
{"formula": "HfPd5Sb", "space_group": "P4/mmm", "property": "electric field gradients and quadrupole couplings", "method": {"name": "r²SCAN", "program": "our DFT code", "known_error": "In our tests on 74 crystals, 83 quadrupole couplings of various elements lay typically 10% from the measured ones, and within 25% four times in five, though small ones can be far off."}, "notes": ["The gradients are for atoms at rest. Vzz is the tensor's principal value of largest size. A coupling is the size of eQVzz/h, for the isotope's tabulated quadrupole moment Q (Stone, IAEA, INDC(NDS)-0833, 2021). A site's number counts its element's sites in the structure's order.", "Spin–orbit coupling is left out, which can move the gradients at and beside Hf and Sb. In our tests it moved some heavy elements' by next to nothing, and Bi's in Bi₂Se₃ by over half."], "caution": "Some of these results are doubtful; see the notes after them.", "values": {"sites": {"Hf": {"Vzz_1e21_V_per_m2": null}, "Pd1": {"Vzz_1e21_V_per_m2": -7.07, "asymmetry": 0.0, "isotope": "105Pd", "quadrupole_coupling_size_MHz": 113, "highest_NQR_line_MHz": 33.8}, "Pd2": {"Vzz_1e21_V_per_m2": -4.64, "asymmetry": 0.03, "isotope": "105Pd", "quadrupole_coupling_size_MHz": 74.0, "highest_NQR_line_MHz": 22.2}, "Sb": {"Vzz_1e21_V_per_m2": 2.02, "asymmetry": 0.0, "Vzz_axis": "along c", "isotope": "121Sb", "quadrupole_coupling_size_MHz": 26.6, "highest_NQR_line_MHz": 7.97}}}, "structure": {"cell": {"a": 4.019, "c": 7.523}, "sites": [["Hf", "1a", 0, 0, 0], ["Pd", "1c", 0.5, 0.5, 0], ["Pd", "4i", 0, 0.5, 0.2599], ["Sb", "1d", 0.5, 0.5, 0.5]], "relaxed_in": "r²SCAN", "starting_structure": "a calculated one from the Alexandria database"}, "ground_state": {"method": "r²SCAN", "program": "our DFT code", "energy_above_hull_meV_per_atom": 26, "magnetic_order": "none"}, "notes_on_the_results": {"notes": ["In 10²¹ V/m², Vzz comes out as +0.17 (asymmetry 0.00) at Hf. That isn't given as a value, since it changes much with the k-points.", "At Sb, a coarser mesh of k-points changes the gradient by 8%.", "By Löwdin's projections, Sb's p orbital along the axis of Vzz holds 1.11 electrons, and the two across it 1.17 each on average. These counts move charge from anions to cations, so they compare only between sites with like neighbours, and to about 0.03 electron. In our tests an imbalance of under 0.2 electron followed the gradient poorly.", "The gradient at Pd1 and Pd2 is what is left of large parts that cancel. In our repeats of gradients over 0.3 × 10²¹ V/m² that passed our other checks, our DFT code's and VASP's sizes differed by over a quarter at 3 of 36 sites of Pd and 12 of 55 of Pt.", "At Pd1 and Pd2, a coarser mesh of k-points may change the gradient by up to a quarter, or by 0.04 × 10²¹ V/m² where it is small."]}, "run_times": {"this_property": ["Our DFT code, r²SCAN single point with electric field gradients (7 atoms, 3,150 k-points): 13 s on 16 vCPUs (AMD EPYC).", "Our DFT code, r²SCAN single point with electric field gradients (7 atoms, 1,452 k-points): 30 s on 4 vCPUs (AMD EPYC).", "Our DFT code, r²SCAN single point (7 atoms, 720 k-points): 21 s on 4 vCPUs (AMD EPYC).", "Together these used 6.9 vCPU-minutes."]}}